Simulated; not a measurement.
{"formula": "Th5GeSe4", "space_group": "Immm", "property": "optical response and colour of a metal", "method": {"name": "r²SCAN+rVV10", "program": "dft", "known_error": "In our tests on 21 metals, its reflectance near 633 nm missed the measured one by 4 percentage points in the median, but by 19 to 28 in copper, TiN and AuAl₂, and in an earlier test by 38 in VN."}, "notes": ["The spectrum is that of independent particles, without local fields or spin–orbit coupling. The free electrons' damping isn't calculated, but taken as 0.1 eV. The transitions between bands are smeared by 0.1 eV, and their lifetimes, which would smooth peaks and dips, are left out.", "A reflectance is a flat surface's at normal incidence, and the colour is that of its mirror reflection in daylight. They and ε are means over polarisations. The film is free-standing and has that mean ε, and the sunlight is AM1.5G. The sphere is far smaller than the wavelength, and a value for a range is a mean over photon energy. The dip is the lowest clear local minimum from 390 to 750 nm, and its place is only rough.", "The lowest plasmon is taken as the first energy at which ε₁ rises through zero with an ε₂ under 2, or under 5 if that zero is sharp. The strongest peak of energy loss can lie far higher. Over 8 eV ε₁ often grazes zero, so the plasmon can be many eV wide, and another zero could have counted. Its energy hasn't been tested against measurement."], "structure": {"cell": {"a": 4.247, "b": 5.95, "c": 20.898}, "sites": [["Th", "2a", 0, 0, 0], ["Th", "4i", 0, 0, 0.2011], ["Th", "4i", 0, 0, 0.4015], ["Ge", "2d", 0.5, 0, 0.5], ["Se", "4j", 0.5, 0, 0.1005], ["Se", "4j", 0.5, 0, 0.3]], "relaxed_in": "r²SCAN+rVV10", "starting_structure": "a calculated one from the Alexandria database"}, "values": {"unscreened_plasma_energy_of_free_electrons_eV": 4.61, "least_unscreened_plasma_energy_over_polarisations_eV": 4.27, "polarisation_of_plasmon_and_onset": "along b", "lowest_plasmon_eV": 13.49, "interband_onset_eV": null, "reflectance_percent": {"450 nm": 27, "550 nm": 35, "633 nm": 56, "650 nm": 58}, "permittivity_at_633_nm": {"ε1": -4.5, "ε2": 6.0}, "dip_in_reflectance": {"wavelength_nm": 450, "reflectance_percent": 27}, "interband_ε2": {"0.5 eV": 58, "0.75 eV": 48, "1 eV": 25, "1.25 eV": 13, "1.5 eV": 8.3, "2 eV": 5.5, "3 eV": 7.9, "5 eV": 4.6}, "plasmonic_quality_−ε1/ε2_at_633_nm": 0.76, "colour_CIELAB": {"L*": 69, "a*": 13, "b*": 15, "C*": 19}, "sunlight_absorbed_by_an_opaque_piece_percent": 39, "daylight_through_a_10_nm_film_percent": 57, "width_of_hyperbolic_range_eV": 0.0, "absorption_of_a_small_sphere_in_water_um2_per_um3": {"400 to 700 nm": 29, "700 to 1350 nm": 6.9}, "mean_interband_ε2_from_800_to_2500_nm": 28}, "ground_state": {"method": "r²SCAN+rVV10", "program": "dft", "energy_above_hull_meV_per_atom": 5, "magnetic_order": "none"}, "notes_on_the_results": {"notes": ["The free electrons' plasma energy is 4.61 eV (4.8 along a, 4.8 along b and 4.3 along c). The plasmon is given for light polarised along b, where the crystal conducts best. That polarisation's ε₁ first rises through zero at 2.36 eV, but with an ε₂ of 6.2 that is too damped to count as a plasmon. The lowest zero that is sharp, or has little loss, is the plasmon at 13.49 eV.", "Up to 8 eV, the mean ε₂ of the transitions between bands has local peaks of 8.5 at 3.2 eV and 11 at 6.1 eV. For light polarised along b, the ε₂ of the transitions between bands is already over 1 at 0.3 eV, the lowest energy that is looked at, so no onset is given. A clear window, in which it stays under 1 just above the plasmon, is looked for only where the plasmon lies under 5 eV.", "At 633 nm, depending on the polarisation, it reflects 56% along a, 53% along b and 58% along c, a contrast of 6 points by the unrounded values.", "Between 0.5 and 5 eV, a small sphere of it in water absorbs with its most prominent peak at 3.83 eV, where its cross-section for each volume is 46 μm² per μm³ and ε is 0.28 + 4.2i for the polarisation that absorbs most. The sphere's plasmon needs ε₁ near −3.5 and a small ε₂.", "From 7.50 eV to 8 eV, the highest that is looked at, ε₁ is negative for one polarisation and positive for another, and that is the widest of several such stretches. But to count as hyperbolic it has to be larger in size than ε₂ in both, and no such range is 0.05 eV wide. Within that stretch it comes nearest at 7.72 eV, where ε is 0.39 + 6.1i along a, −0.31 + 6.3i along b and −0.37 + 5.2i along c."]}, "run_times": {"this_property": ["r²SCAN+rVV10 single point with independent-particle optics (10 atoms, 288 k-points, 144-point k-mesh for the optics, 205 bands, k·p interpolation between the k-points): 47 s on 16 vCPUs (Intel Xeon)."]}}